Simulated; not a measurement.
{"formula": "La6GeAs3P2", "space_group": "C2/m", "property": "orbital make-up of the electronic states", "method": {"name": "r²SCAN+rVV10, with Löwdin's projections of the states", "program": "our DFT code", "known_error": "In our tests on 61 crystals, our DFT code and VASP agreed within 0.05 eV on a centre and 1 point on a share nine times in ten, but another choice of orbitals often changes a share by 10 to 60% of itself, and typically moves a centre by 0.1 eV, or by 0.3 for an early metal's d and 0.7 for a metal's p."}, "notes": ["Our DFT code projects the states on free atoms' orbitals, made orthogonal by Löwdin's method, and our own script averages over energy, so counts and shares are approximate.", "A shell's centre is the mean energy of the middle 80% of its filled states, over all its element's atoms, and its marks are the means around their 10% and 90% points. Its count includes its share of the bonds, so a formally empty shell has one too.", "Energies are from the Fermi level, and states are counted down to −12 eV, or −17 for La 5d, Ge 4s, Ge 4p, As 4s, As 4p and P 3p. A shell may have gaps between its marks, so its centre is a mean and needn't be a level. Weight in a distant band can pull a mark far out, and the centre too.", "Densities of states are of both spins, and are converged to about 5%, except beside narrow peaks and in dips. Those at the Fermi level are averaged over about 0.1 eV, so beside a steep edge they take in its tail.", "The rest of the states lies in shells that aren't named, such as most elements' outer s, or in no orbital, as between the atoms. Most metals' empty p shells aren't projected on, so their neighbours' counts and shares take in part of that weight.", "The d shell of La is wide enough to take in part of the neighbours' states, so its weight in the filled states and at the Fermi level can be too high.", "The f shell of La is empty in the free atom, so its count is mixed in from other states, and its weight in the filled states and at the Fermi level depends much on the projection."], "values": {"filled_shells": {"La 5d": {"electrons_per_atom": 1.9, "centre_eV": null, "lower_mark_eV": null, "upper_mark_eV": -0.5}, "La 4f": {"electrons_per_atom": 0.2, "centre_eV": -1.06, "lower_mark_eV": -4.3, "upper_mark_eV": -0.2}, "Ge 4s": {"electrons_per_atom": 1.5, "centre_eV": -7.08, "lower_mark_eV": -7.7, "upper_mark_eV": -6.6}, "Ge 4p": {"electrons_per_atom": 3.0, "centre_eV": -0.69, "lower_mark_eV": -4.5, "upper_mark_eV": -0.1}, "As 4s": {"electrons_per_atom": 1.6, "centre_eV": -9.5, "lower_mark_eV": -10.5, "upper_mark_eV": -9.1}, "As 4p": {"electrons_per_atom": 3.9, "centre_eV": -1.51, "lower_mark_eV": -3.3, "upper_mark_eV": -0.7}, "P 3p": {"electrons_per_atom": 4.0, "centre_eV": -1.54, "lower_mark_eV": -3.1, "upper_mark_eV": -0.8}}, "states_at_the_fermi_level_per_eV_per_atom": 0.47, "mean_states_per_eV_per_atom_in_ranges_from_the_fermi_level": {"−1.5 to 0 eV": 1.14, "−0.3 to 0 eV": 0.6, "0 to 0.3 eV": 0.25, "0 to 1.5 eV": 0.22}, "shares_at_the_fermi_level_percent": {"Ge 4p": 36, "La 5d": 30, "As 4p": 17, "La 4f": 8, "P 3p": 5, "the rest": 3}, "states_at_the_fermi_level_per_eV_per_atom_of_its_element": {"La 5d": 0.28, "La 4f": 0.074, "Ge 4s": 0.002, "Ge 4p": 2.04, "As 4s": 0.003, "As 4p": 0.32, "P 3p": 0.14}}, "structure": {"cell": {"a": 18.907, "b": 4.324, "c": 8.728, "beta": 103.1}, "sites": [["La", "4i", 0.1683, 0, 0.0891], ["La", "4i", 0.1687, 0, 0.5806], ["La", "4i", 0.4982, 0, 0.7442], ["Ge", "2a", 0, 0, 0], ["As", "2c", 0, 0, 0.5], ["As", "4i", 0.3335, 0, 0.1667], ["P", "4i", 0.3328, 0, 0.6646]], "relaxed_in": "r²SCAN+rVV10", "starting_structure": "a calculated one from the Alexandria database"}, "ground_state": {"method": "r²SCAN+rVV10", "program": "our DFT code", "energy_above_hull_meV_per_atom": 58, "magnetic_order": "none"}, "notes_on_the_results": {"notes": ["Part of La 5d lies far down, among the s bands, which pull its lower mark down to −8.2 eV, and can pull its centre too, which comes out at −2.00 eV, so neither is given as a value.", "Within 1.5 eV of the Fermi level the density of states, per eV and atom and averaged over about 0.1 eV, is highest (2.02) at −1.40 eV. It stays above half of that from −1.73 to −0.88 eV, which reaches beyond those 1.5 eV. Within 1.5 eV of the Fermi level it is lowest (0.081) at +0.45 eV."]}, "run_times": {"this_property": ["Our DFT code, r²SCAN+rVV10 single point with density of states (12 atoms, 324 k-points, 2,048-point k-mesh for the density of states): 2.4 min on 16 vCPUs (AMD EPYC)."]}}